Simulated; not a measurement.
{"film": "amorphous In–Ga–Zn oxide (In:Ga:Zn = 3:1:2)", "defect": "none", "method": "Plane-wave PAW DFT in VASP 6.6.1, with the potentials In_d, Ga_d_GW, Zn, O and H, at 450 eV, in a periodic amorphous cell of about 72 metal atoms, made self-consistent at the one k-point (¼, ¼, ¼). Each run begins with a rough one in PBEsol, which in a charged cell gives a BRMIX warning, as it starts from neutral atoms. Every run is a single point at a structure that r²SCAN relaxed in our DFT code, in a cell that a learned potential had quenched. r²SCAN and LAK are meta-GGAs, and HSE06 is a screened hybrid. A quadrupole coupling, as NMR sees it, is C_Q = eQV_zz/h, where V_zz is the largest principal value in size of the electric field gradient at the nucleus, with the atoms at rest and no spin. η is that tensor's asymmetry, from 0 to 1, and near 1 the sign of C_Q means little. Q is 2.85783 for ²H, −25.58 for ¹⁷O, 772 for ¹¹⁵In, 107 for ⁷¹Ga and 122 for ⁶⁷Zn, in mb (Pyykkö, Mol. Phys. 116, 1328, 2018), the last good to 8%. The cores are frozen, so their polarisation is left out. Semicore r²SCAN frees the s and p shells under the metals' d shells, with their _sv_GW potentials at 520 eV. In, Ga and Zn count as bonded to O within 2.65, 2.35 and 2.5 Å, and to H within 2.45, 2.2 and 2.25, and H to O within 1.3.", "film's_making": "The film is modelled by 7 cubic, periodic and stoichiometric cells of 168 atoms, with no surface and no hydrogen of their own. A learned potential cooled each from a melt, at 10 K/ps from 1,900 to 700 K, at no pressure. 1 more of this film's cells was dropped for beginning to crystallise. r²SCAN relaxed the cells to zero pressure, though a cube keeps a shear stress of about 1 GPa, and aged them: it put a vacancy (neutral, and +2) or a proton at each O, or a hydride beside each metal atom, relaxed, undid that and relaxed again, and kept any form that was over 0.04 eV lower with no O–O or metal–metal bond. A wider search can still find lower ones. A sputtered or ALD film isn't made so, and its structure may differ.", "known_errors": "Against PySCF's r²SCAN with all electrons in 11 small molecules, the gradients at In, Ga and Zn were on average 10 to 12% too small with the usual potentials, and 2 to 4% with semicore ones, which free the next s and p shells. With either they were about 4% too small at O, and 3% too large at H. In four cells of amorphous InGaZnO₄, semicore potentials raised In's by 10%, Ga's by 9% and Zn's by 4%. No value here is corrected for that. In five defects' cells with the usual potentials, a cutoff of 600 eV or four k-points moved an element's in r²SCAN by under 1% on average. No larger cell was tried, and no second code has repeated a film.", "lab_check": "Against seven measured couplings of Zn, Ga and O in crystalline oxides and hydroxides, r²SCAN's median miss was 20%, which misses our bar of 15%, LAK's 20% and HSE06's 18%. r²SCAN's were 20 to 26% too small at three Ga, 43% at the one Zn, and up to 17% too large at three O. With semicore potentials, which we tried afterwards, its median miss was 18%. We found none at In or H, or in a film.", "series": "Quadrupole couplings: perfect cells of amorphous In–Ga–Zn oxide (In:Ga:Zn = 3:1:2)", "cell": {"name": "cell 3", "atoms": "In36 Ga12 Zn24 O96", "side_Å": 13.04, "film's_density_g/cm³": 6.19}, "¹¹⁵In": {"columns": "the atom (and its neighbours), its shortest and longest bonds in Å, C_Q in MHz in r²SCAN, LAK, HSE06 and semicore r²SCAN, and η in r²SCAN", "rows": ["0 (5 O) 2.04 2.21 -283 -279 -302 -301 0.92", "1 (6 O) 2.07 2.24 -161 -159 -169 -176 0.76", "2 (6 O) 2.14 2.25 168 165 178 188 0.28", "3 (6 O) 2.07 2.49 282 280 295 295 0.30", "4 (6 O) 2.04 2.60 233 232 245 228 0.20", "5 (6 O) 2.13 2.38 -98 -96 -105 -96 0.85", "6 (4 O) 2.03 2.07 -126 -124 -132 -144 0.35", "7 (5 O) 2.07 2.28 -154 -152 -165 -170 0.41", "8 (6 O) 2.09 2.28 -147 -145 -153 -149 0.57", "9 (5 O) 2.04 2.33 -294 -293 -312 -310 0.73", "10 (6 O) 2.10 2.34 -240 -239 -255 -257 0.96", "11 (5 O) 2.02 2.31 -130 -129 -138 -125 0.76", "12 (6 O) 2.10 2.43 208 206 216 -212 0.95", "13 (6 O) 2.03 2.52 -220 -220 -230 -225 0.50", "14 (5 O) 2.07 2.32 -228 -225 -241 -254 0.25", "15 (6 O) 2.05 2.39 -279 -278 -293 -298 0.37", "16 (5 O) 2.07 2.16 166 164 175 187 0.17", "17 (6 O) 2.15 2.29 -126 -125 -133 138 0.81", "18 (6 O) 2.08 2.53 209 208 218 224 0.41", "19 (6 O) 2.05 2.23 -177 -177 -186 -194 0.71", "20 (6 O) 2.13 2.56 185 182 194 196 0.29", "21 (5 O) 2.06 2.30 174 172 182 183 0.61", "22 (5 O) 2.06 2.22 199 198 210 221 0.59", "23 (5 O) 2.02 2.23 -190 -187 -204 -202 0.84", "24 (6 O) 2.12 2.35 -150 -149 -159 -158 0.45", "25 (5 O) 2.09 2.23 168 165 180 -189 0.97", "26 (5 O) 2.03 2.49 210 208 220 225 0.72", "27 (5 O) 2.09 2.19 222 218 239 256 0.92", "28 (5 O) 2.06 2.24 269 267 282 297 0.76", "29 (5 O) 2.06 2.23 192 190 202 211 0.38", "30 (6 O) 2.13 2.49 203 200 214 220 0.87", "31 (5 O) 2.07 2.34 -148 -149 -156 -151 0.45", "32 (6 O) 2.15 2.30 149 146 158 163 0.43", "33 (5 O) 2.04 2.23 374 371 394 408 0.82", "34 (6 O) 2.11 2.33 -168 -168 -174 -174 0.70", "35 (5 O) 2.11 2.29 148 145 157 173 0.22"], "mean_size_of_C_Q_MHz": {"all": {"r²SCAN": 197, "LAK": 195, "HSE06": 207, "semicore r²SCAN": 211}, "the 17 with 5 O": {"r²SCAN": 209, "LAK": 207, "HSE06": 221, "semicore r²SCAN": 227}, "the 18 with 6 O": {"r²SCAN": 189, "LAK": 187, "HSE06": 199, "semicore r²SCAN": 200}}}, "⁷¹Ga": {"columns": "the atom (and its neighbours), its shortest and longest bonds in Å, C_Q in MHz in r²SCAN, LAK, HSE06 and semicore r²SCAN, and η in r²SCAN", "rows": ["36 (4 O) 1.82 1.90 -9.2 -9.2 -9.7 -10.4 0.76", "37 (4 O) 1.84 1.91 -14.5 -14.7 -15.4 -16.0 0.94", "38 (4 O) 1.81 1.93 -14.3 -14.3 -15.0 -15.8 0.94", "39 (4 O) 1.85 1.91 12.4 12.6 12.9 14.0 0.93", "40 (4 O) 1.80 1.90 -16.2 -16.3 -17.0 -17.8 0.20", "41 (5 O) 1.86 2.06 -17.4 -17.6 -18.1 -18.9 0.60", "42 (4 O) 1.80 1.88 10.6 10.6 11.0 11.3 0.86", "43 (4 O) 1.84 1.88 14.3 14.4 14.9 15.8 0.81", "44 (4 O) 1.80 1.87 9.6 9.7 10.2 10.4 0.82", "45 (4 O) 1.80 1.86 -10.9 -10.9 -11.2 -11.9 0.64", "46 (6 O) 1.97 2.04 -6.5 -6.6 -6.8 -7.4 0.50", "47 (4 O) 1.82 1.87 13.7 13.7 14.3 15.4 0.34"], "mean_size_of_C_Q_MHz": {"all": {"r²SCAN": 12.5, "LAK": 12.5, "HSE06": 13.0, "semicore r²SCAN": 13.8}, "the 10 with 4 O": {"r²SCAN": 12.6, "LAK": 12.6, "HSE06": 13.1, "semicore r²SCAN": 13.9}}}, "⁶⁷Zn": {"columns": "the atom (and its neighbours), its shortest and longest bonds in Å, C_Q in MHz in r²SCAN, LAK, HSE06 and semicore r²SCAN, and η in r²SCAN", "rows": ["48 (4 O) 1.95 2.10 27.9 28.5 28.1 29.0 0.37", "49 (4 O) 1.97 2.04 13.4 13.7 13.7 14.3 0.47", "50 (4 O) 1.94 2.06 32.9 33.5 33.2 34.2 0.54", "51 (4 O) 1.93 2.15 -27.5 -27.7 -29.0 -28.6 0.48", "52 (5 O) 1.90 2.35 -27.5 -28.2 -28.6 -28.3 0.28", "53 (4 O) 1.95 2.12 34.0 34.8 34.1 36.0 0.46", "54 (3 O) 1.86 2.18 -44.7 -45.0 -47.1 -47.5 0.66", "55 (4 O) 1.92 2.05 10.8 10.9 11.2 11.3 0.57", "56 (4 O) 1.94 1.99 -8.2 -8.3 -8.5 -8.4 0.66", "57 (4 O) 1.91 2.26 37.4 38.0 38.0 38.3 0.48", "58 (4 O) 1.90 2.02 17.2 17.7 17.6 17.0 0.40", "59 (5 O) 1.98 2.23 13.0 13.4 13.3 13.5 0.67", "60 (4 O) 1.89 2.39 41.4 42.1 41.9 42.4 0.53", "61 (4 O) 1.98 2.14 31.2 32.0 31.3 33.3 0.38", "62 (4 O) 1.96 2.07 19.2 19.6 19.5 19.9 0.78", "63 (5 O) 1.93 2.44 -21.2 -21.6 -22.1 -21.0 0.53", "64 (4 O) 1.93 2.06 28.8 29.3 29.2 30.1 0.42", "65 (4 O) 1.96 2.08 16.3 16.6 16.9 16.6 0.64", "66 (4 O) 1.93 2.07 -21.0 -21.4 -21.8 -22.4 0.82", "67 (5 O) 1.90 2.43 -17.6 -18.0 -18.4 -17.7 0.28", "68 (4 O) 1.86 2.05 -26.3 -26.6 -27.4 -27.0 0.83", "69 (5 O) 2.00 2.17 -16.5 -17.0 -17.1 -18.1 0.92", "70 (4 O) 1.94 2.03 21.0 21.3 21.5 21.7 0.67", "71 (4 O) 1.92 2.02 19.6 19.9 20.0 20.8 0.37"], "mean_size_of_C_Q_MHz": {"all": {"r²SCAN": 23.9, "LAK": 24.4, "HSE06": 24.6, "semicore r²SCAN": 24.9}, "the 18 with 4 O": {"r²SCAN": 24.1, "LAK": 24.5, "HSE06": 24.6, "semicore r²SCAN": 25.1}, "the 5 with 5 O": {"r²SCAN": 19.2, "LAK": 19.6, "HSE06": 19.9, "semicore r²SCAN": 19.7}}}, "¹⁷O": {"columns": "the atom (and its neighbours), its shortest and longest bonds in Å, C_Q in MHz in r²SCAN, LAK, HSE06 and semicore r²SCAN, and η in r²SCAN", "rows": ["72 (In2Ga) 1.80 2.19 5.23 4.84 5.47 5.24 0.91", "73 (In2GaZn) 1.90 2.15 1.36 1.34 1.34 1.35 0.21", "74 (In3Ga) 2.04 2.22 -2.26 -2.24 -2.26 -2.27 0.83", "75 (In2Ga) 1.85 2.11 5.10 4.76 5.33 5.09 0.16", "76 (In2GaZn) 1.83 2.49 3.51 3.33 3.65 3.50 0.40", "77 (InGaZn) 1.80 2.07 4.94 4.51 5.18 4.94 0.22", "78 (InGa2Zn) 2.01 2.15 -2.77 -2.64 -2.90 -2.75 0.76", "79 (In2Ga) 1.85 2.20 5.05 4.61 5.29 5.05 0.28", "80 (In3Ga) 1.85 2.36 -4.04 -3.89 -4.17 -4.04 0.54", "81 (In2Zn2) 1.86 2.35 -3.16 -3.03 -3.24 -3.16 0.65", "82 (In3) 2.03 2.08 4.84 4.31 5.21 4.84 0.41", "83 (In3Zn) 2.00 2.33 -2.10 -1.98 -2.25 -2.09 0.79", "84 (In3Ga) 1.84 2.53 -3.05 -2.90 -3.18 -3.05 0.84", "85 (In3) 2.04 2.08 4.14 3.63 4.46 4.14 0.60", "86 (In3Zn) 1.98 2.20 1.18 1.10 1.23 1.17 0.86", "87 (InZn3) 1.98 2.20 -3.17 -3.07 -3.26 -3.15 0.79", "88 (In2Zn2) 1.95 2.44 2.82 2.68 2.97 2.81 0.61", "89 (In2Ga) 1.87 2.36 1.93 1.78 2.08 1.93 0.90", "90 (In2Ga) 1.82 2.04 5.52 5.06 5.78 5.51 0.37", "91 (In2Zn) 1.96 2.34 -4.73 -4.35 -5.02 -4.73 0.90", "92 (In2GaZn) 1.91 2.28 -1.26 -1.31 1.27 -1.26 0.86", "93 (In4) 2.02 2.39 1.94 1.76 2.10 1.94 0.54", "94 (In4) 2.15 2.27 3.45 3.26 3.62 3.44 0.37", "95 (In2Zn2) 1.93 2.29 -1.83 -1.80 -1.88 -1.83 0.38", "96 (In3) 2.05 2.18 -1.76 -1.54 -1.92 -1.75 0.72", "97 (In2Zn) 1.93 2.14 2.90 2.50 3.14 2.91 0.65", "98 (InGa2) 1.84 2.18 5.01 4.69 5.23 5.02 0.62", "99 (GaZn3) 1.97 2.03 -2.59 -2.44 -2.70 -2.59 0.26", "100 (In4) 2.05 2.56 -2.74 -2.50 -2.91 -2.72 0.74", "101 (In3Zn) 2.10 2.19 -1.21 -1.20 -1.24 -1.20 0.76", "102 (InGaZn) 1.85 2.06 5.18 4.74 5.38 5.16 0.20", "103 (In3Zn) 2.00 2.38 -2.72 -2.58 -2.90 -2.71 0.56", "104 (Ga3) 1.87 2.01 5.06 4.77 5.25 5.08 0.39", "105 (InGaZn2) 1.95 2.22 -2.64 -2.42 -2.80 -2.62 0.89", "106 (InGaZn2) 1.90 2.32 -2.25 -2.18 -2.37 -2.27 0.45", "107 (In2Zn2) 1.95 2.21 0.77 0.71 0.82 0.77 0.70", "108 (In3Zn) 1.93 2.21 2.52 2.25 2.73 2.52 0.30", "109 (InGaZn) 1.81 2.14 4.99 4.52 5.23 4.99 0.60", "110 (InGaZn) 1.86 2.16 2.76 2.56 2.90 2.77 0.79", "111 (Zn4) 1.94 1.99 0.65 -0.57 0.75 0.65 0.96", "112 (InGaZn) 1.83 2.13 -5.17 -4.83 -5.46 -5.18 0.77", "113 (In3Zn) 2.07 2.30 -2.33 -2.18 -2.47 -2.30 0.91", "114 (InGaZn2) 1.87 2.17 2.45 2.16 2.58 2.45 0.86", "115 (InGaZn2) 1.85 2.25 -2.77 -2.60 -2.95 -2.79 0.46", "116 (In4) 2.12 2.36 3.00 2.88 3.12 2.98 0.26", "117 (In3Zn) 1.89 2.49 -1.52 1.39 -1.68 -1.51 0.92", "118 (InZn3) 1.99 2.07 -1.64 -1.48 -1.83 -1.63 0.62", "119 (In3) 2.03 2.12 6.14 5.78 6.40 6.13 0.55", "120 (In3Ga) 1.83 2.23 2.19 2.08 2.26 2.19 0.79", "121 (GaZn3) 1.85 2.08 2.02 1.88 2.12 2.02 0.66", "122 (InGaZn2) 1.91 2.12 2.65 2.48 2.80 2.66 0.53", "123 (InGa2) 1.85 2.06 4.63 4.22 4.85 4.64 0.12", "124 (In3Zn) 2.11 2.23 2.50 2.33 2.65 2.50 0.80", "125 (In3) 2.05 2.20 3.08 2.75 3.30 3.07 0.35", "126 (In2Ga) 1.87 2.23 5.13 4.88 5.33 5.13 0.23", "127 (In3Zn) 1.99 2.24 2.52 2.34 2.68 2.52 0.83", "128 (In3Zn) 2.04 2.27 2.24 2.08 2.37 2.24 0.77", "129 (InGaZn2) 1.85 2.39 -3.81 -3.56 -4.04 -3.82 0.88", "130 (In2Zn) 1.86 2.12 4.04 3.75 4.21 4.03 0.47", "131 (GaZn3) 1.92 2.02 0.74 0.78 0.73 0.74 0.39", "132 (In2Zn2) 1.96 2.23 -2.13 -2.06 -2.05 -2.10 0.76", "133 (In2Ga2) 1.86 2.52 3.72 3.50 3.86 3.73 0.82", "134 (In3Zn) 2.00 2.19 -1.59 -1.54 -1.65 -1.58 0.60", "135 (In2Ga) 1.80 2.24 4.94 4.41 5.25 4.95 0.56", "136 (Ga3) 1.86 1.93 6.15 5.73 6.35 6.17 0.23", "137 (InZn3) 2.00 2.10 -2.54 -2.46 -2.70 -2.53 0.88", "138 (In3Zn) 1.91 2.29 -1.67 -1.53 -1.69 -1.67 0.62", "139 (In2Ga) 1.83 2.43 6.13 5.64 6.45 6.14 0.19", "140 (In3Zn) 1.98 2.23 -1.92 -1.96 -1.88 -1.89 0.60", "141 (In3Zn) 1.93 2.25 2.90 2.69 3.05 2.90 0.14", "142 (In2Zn2) 1.95 2.30 2.54 2.36 2.66 2.53 0.90", "143 (In3Zn) 1.97 2.60 3.04 2.79 3.21 3.04 0.21", "144 (In2Zn2) 1.98 2.17 -2.80 -2.69 -2.88 -2.78 0.38", "145 (In3Zn) 2.10 2.49 3.82 3.60 4.00 3.80 0.77", "146 (In3Ga) 2.02 2.22 -1.63 -1.59 -1.67 -1.63 0.76", "147 (In3Zn) 1.90 2.35 1.89 1.82 1.96 1.87 0.57", "148 (InGaZn) 1.80 2.14 4.90 4.58 5.11 4.92 0.50", "149 (In2Zn2) 1.95 2.20 -1.22 -1.12 -1.32 -1.21 0.65", "150 (In3Zn) 2.06 2.30 -2.81 2.61 -3.04 -2.79 0.97", "151 (In2Zn) 1.94 2.20 3.38 3.19 3.55 3.38 0.04", "152 (In2GaZn) 1.88 2.31 3.07 2.87 3.24 3.07 0.88", "153 (InGaZn) 1.82 2.08 4.86 4.39 5.11 4.87 0.65", "154 (In2Zn) 1.91 2.12 3.05 -2.84 3.26 3.04 1.00", "155 (InGaZn2) 1.85 2.43 -3.79 -3.64 -3.97 -3.80 0.62", "156 (In3Zn) 2.05 2.16 2.48 2.46 2.56 2.47 0.68", "157 (In2Zn) 1.90 2.06 5.88 5.35 6.17 5.87 0.26", "158 (InZn3) 1.92 2.14 1.87 1.81 1.95 1.86 0.64", "159 (In2Ga) 1.82 2.13 4.68 4.23 4.97 4.68 0.48", "160 (GaZn2) 1.84 2.02 -4.44 -4.29 -4.57 -4.44 0.80", "161 (In3Zn) 2.08 2.26 -2.75 -2.64 -2.86 -2.73 0.74", "162 (In3) 2.03 2.09 4.47 4.08 4.76 4.46 0.50", "163 (In3Zn) 2.06 2.34 -1.97 -1.73 -2.11 -1.96 0.82", "164 (In3Zn) 2.07 2.28 4.07 3.87 4.23 4.07 0.35", "165 (In2Ga) 1.82 2.15 4.42 4.13 4.63 4.41 0.23", "166 (In2Zn) 1.93 2.13 5.53 5.02 5.82 5.52 0.23", "167 (InZn2) 1.92 2.12 2.61 2.41 2.80 2.61 0.46"], "mean_size_of_C_Q_MHz": {"all": {"r²SCAN": 3.2, "LAK": 2.98, "HSE06": 3.36, "semicore r²SCAN": 3.2}, "the 36 with 3 metals": {"r²SCAN": 4.52, "LAK": 4.16, "HSE06": 4.76, "semicore r²SCAN": 4.52}, "the 60 with 4 metals": {"r²SCAN": 2.41, "LAK": 2.28, "HSE06": 2.52, "semicore r²SCAN": 2.4}}}, "run_times": ["r²SCAN ground state, with core levels and field gradients, in VASP (168 atoms): 530 s on 16 vCPUs (Intel Xeon).", "LAK ground state, with core levels and field gradients, in VASP (168 atoms): 843 s on 16 vCPUs (Intel Xeon).", "HSE06 ground state, with core levels and field gradients, in VASP (168 atoms): 3,406 s on 16 vCPUs (Intel Xeon).", "semicore r²SCAN ground state, with core levels and field gradients, in VASP (168 atoms): 2,702 s on 16 vCPUs (AMD EPYC)."]}